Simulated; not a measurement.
{"material": "amorphous Hf₆₇Zr₃₃ oxynitride with 14% N", "nominal_atomic_percent": {"Hf": 23.35, "N": 9.12, "O": 56.03, "Zr": 11.5}, "how_its_cells_were_made": "The learned potential PET-MAD-S 1.6 cooled 6 melts of about 100 atoms (starting temperature 4400 to 4500 K) at 97 to 880 K/ps, with its pressure corrected to DFT's, to 45% of their starting temperature, and then to 300 K in a few ps. VASP, in r²SCAN+rVV10 without spin, then relaxed each glass's atoms and volume at 0 K. Springs kept the hot anions from pairing. So fast a quench leaves more disorder than a real glass has, and the composition may really crystallise or unmix.", "cell": "Number 3 of 6. One cell's values scatter about the glass's.", "atoms_in_the_cell": {"Hf": 24, "N": 10, "O": 57, "Zr": 12}, "structure": {"method": "A learned potential's quench, last relaxed in r²SCAN+rVV10 by our DFT code.", "cubic_cell_side_angstrom": 10.938, "positions_angstrom": {"Hf": [[0.02, 4.7, 3.8], [1.63, 6.45, 1.21], [10.04, 9.4, 0.94], [7.8, 8.69, 6.56], [2.72, 7.95, 4.15], [8.26, 2.6, 3.09], [5.9, 9.75, 4.01], [8.23, 0.72, 9.21], [1.14, 2.03, 6.17], [5.32, 4.03, 2.68], [8.71, 3.83, 7.96], [6.91, 3.88, 10.66], [5.27, 9.55, 8.99], [3.78, 10.87, 6.39], [1.12, 4.35, 8.42], [4.51, 6.11, 10.46], [6.66, 2.08, 6.0], [7.79, 7.09, 9.52], [4.49, 2.36, 8.85], [10.04, 4.53, 0.05], [10.49, 7.76, 4.11], [10.29, 10.04, 7.56], [2.66, 1.97, 3.2], [10.55, 1.52, 1.01]], "N": [[2.32, 1.05, 7.6], [3.82, 9.0, 7.48], [6.46, 8.12, 8.08], [9.27, 8.15, 8.5], [8.4, 5.64, 0.28], [9.04, 4.22, 3.88], [3.98, 2.72, 1.77], [8.33, 10.53, 7.47], [3.32, 1.49, 10.42], [5.97, 7.58, 10.67]], "O": [[1.1, 5.11, 10.5], [6.73, 2.89, 1.64], [8.36, 8.31, 0.59], [2.96, 8.06, 2.15], [4.04, 6.46, 8.49], [3.27, 5.21, 1.05], [0.59, 2.55, 10.32], [4.58, 9.96, 0.09], [10.68, 3.07, 7.41], [10.08, 5.23, 8.73], [2.16, 9.76, 9.72], [3.96, 9.45, 4.67], [3.7, 3.79, 4.04], [5.67, 5.43, 6.1], [1.32, 2.4, 1.8], [4.84, 2.86, 6.82], [8.4, 6.64, 6.41], [10.75, 6.07, 5.35], [7.77, 9.84, 4.68], [7.46, 2.12, 7.9], [1.18, 6.6, 3.3], [6.96, 10.3, 9.94], [9.81, 8.77, 5.76], [9.08, 0.2, 0.35], [3.19, 0.2, 2.14], [0.12, 5.07, 1.78], [9.39, 3.1, 1.36], [9.83, 1.14, 2.91], [10.41, 0.37, 9.07], [2.12, 3.87, 6.65], [7.82, 3.85, 6.21], [3.35, 6.54, 5.49], [5.89, 5.22, 1.01], [7.4, 5.16, 8.87], [8.77, 6.84, 3.4], [8.74, 3.01, 9.88], [0.81, 8.59, 7.52], [6.34, 8.32, 2.55], [1.38, 6.23, 7.92], [2.9, 7.44, 10.6], [6.08, 1.9, 10.22], [6.17, 8.15, 5.37], [6.1, 10.88, 2.21], [1.0, 3.01, 4.31], [10.78, 0.43, 5.97], [5.54, 0.43, 5.38], [8.22, 1.45, 4.83], [0.77, 10.74, 0.79], [5.01, 0.4, 8.06], [2.82, 3.63, 9.16], [0.57, 8.09, 0.71], [5.12, 4.18, 9.77], [6.3, 5.71, 3.41], [9.91, 9.38, 2.89], [2.65, 1.06, 5.01], [1.15, 8.95, 4.51], [6.39, 3.11, 4.16]], "Zr": [[10.43, 6.93, 7.32], [2.6, 9.6, 0.84], [7.38, 6.6, 1.87], [4.9, 1.15, 0.91], [7.63, 5.44, 4.97], [2.48, 3.34, 0.29], [2.41, 7.94, 8.6], [3.87, 4.49, 5.86], [6.52, 9.33, 0.81], [5.02, 7.25, 6.8], [1.6, 0.76, 9.43], [9.49, 10.84, 4.49]]}}, "density": {"method": "The volume that VASP's r²SCAN+rVV10 gave after the learned potential's quench.", "known_error": "It was 4% from the measured density (root mean square) in 45 oxide glasses and dense films.", "g_per_cm3": 8.16}, "thermal_conductivity": {"method": "Calculated by the harmonic theory of Allen and Feldman, in r²SCAN+rVV10 without spin, by our plane-wave PAW DFT code. That relaxed the cell's atoms again at its volume, to 0.003 eV/Å, and found its force constants by perturbation theory, at 500 eV and Γ. They were interpolated to 4×4×4 wavevectors, with the long-ranged forces of the Born charges. A mode's diffusivity sums its couplings to the others by the heat flux, and we gave that sum's delta function a Gaussian's standard deviation of 1.1 meV, which is four spacings of the lower half of the modes. The modes have Bose–Einstein statistics, and the structure is frozen at every temperature. Anharmonicity, the long free paths of sound waves, any electrons' heat and a film's interfaces are left out.", "known_error": "It usually reads low, and it failed its check on films. For about 55 bulk oxide glasses at room temperature, it gave a median 0.8 of the measured value, and 0.65 to 1.1 for eight in ten. About a quarter of those were measured as diffusivities, which we multiplied by our own heat capacities. For 19 oxide and nitride films the median was 0.8 too, but that range was 0.5 to 1.6, and it predicted the changes between one laboratory's films no better than assuming none. In–Zn and In–Ga–Zn oxides read 0.45 to 0.75, and no oxide of Hf or Zr could be checked. Other temperatures are nearly unchecked, and the cold values can be much lower still, as Si₃N₄'s was at 100 K.", "at_300_k_w_per_m_k": 0.862, "along_x_y_and_z_at_300_k_w_per_m_k": [0.867, 0.848, 0.871], "by_temperature_w_per_m_k": {"100 K": 0.422, "150 K": 0.587, "200 K": 0.71, "250 K": 0.799, "300 K": 0.862, "400 K": 0.941, "500 K": 0.984, "600 K": 1.01}}, "dielectric_response": {"method": "Perturbation theory in r²SCAN+rVV10 by our DFT code, on a shifted 2×2×2 mesh, with the ions' part from the harmonic modes at Γ. One soft mode can dominate that part in a cell.", "known_error": "These weren't themselves checked against measurements. In 356 oxide cells both constants were a median 2% above those of a method in VASP, whose static constant erred by about 25% against measured oxides. That one was 1.6 to 1.8 times too high for five of nine films with much La or Zr, and only 0.4 to 0.6 of the four highest measured constants, those of Nb₂O₅, SrTa₂O₆, LaLuO₃ and a bismuth borate.", "electronic_dielectric_constant": 4.95, "static_dielectric_constant": 21.5, "mean_born_charges_e": {"Hf": 4.98, "N": -3.13, "O": -2.61, "Zr": 5.05}}, "notes_on_the_results": {"remarks": ["3 of the 6 melts showed Bragg peaks at first, and ended amorphous only when cooled again, faster."]}, "run_times": ["r²SCAN+rVV10 relaxation, perturbation theory with a field and Allen–Feldman sums in our DFT code (103 atoms): 841 s on 16 vCPUs (AMD EPYC)."]}